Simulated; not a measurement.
{"material": "amorphous SiO₂/largely crystalline HfO₂ with an oxide layer of 75% Sc and 25% Ti", "family": "dipole layers between amorphous silica and largely crystalline hafnia", "design": {"dopant": "Ti", "codopant": "Sc", "share": 75}, "added_cations_1e14_per_cm2": {"Sc": 5.44, "Ti": 1.81}, "method": "Learned potentials made this structure. NEP89 quenched the two films, and PET-MAD relaxed them, and then, with every mass set to 25 u, melted the middle of the stack at 5000 K, held it at 3200 K for 4.5 ps, cooled it to 1400 K in 9 ps and then to 100 K, and relaxed it. r²SCAN at 500 eV (PAW, Γ point, dipole correction) then relaxed it for up to 12 steps, towards 0.12 eV/Å. Atoms tagged 0 stayed where the potentials put them, and those tagged 2 moved as one body. The undoped stacks' and crystalline oxides' values were calculated beforehand in the DFT code, with the same PAW files. A threshold shift is the vacuum step of a blank, which is the same stack with a layer of HfO₂, less this stack's.", "check_against_measurements": "This method missed its check: for six elements, differences between mean shifts were 0.32 V off, where 0.25 was allowed and predicting no change gives 0.44. That supports a large change's direction, and not its size. The other quantities are unchecked. Measured with Sc alone, in other stacks: −0.05 V for a whole film of its oxide, with fixed charge taken out (Adachi et al., ECS Transactions 11(4), 157, 2007). Measured with Ti alone, in other stacks: about +0.25 V for 1 nm of its oxide (Maeng et al., Applied Physics Letters 96, 082905, 2010).", "limits": "There is no silicon channel, gate metal or fixed charge, and the layer was put at the interface by hand. The potentials have no explicit long-range electrostatics. PET-MAD's energies favour large dipoles more than r²SCAN's do, so it probably exaggerates differences between layers. The slab's free faces can set its gap. The melt's height is fixed by an assumed volume for each oxide, which the added thickness mostly repeats.", "note": "This is one small glass. Its step scatters from glass to glass by 0.6 to 1.2 V, depending on the layer, so only the mean of many is a prediction. A state's shares are as the DFT code divides it among the atoms, and another division would give other shares.", "zero_of_the_shifts": "The blank only adds HfO₂ to HfO₂, which should shift nothing, yet its vacuum step lies 0.26 ± 0.05 V from that of the stack with no layer, for an unknown cause. So the zero of these shifts is unsure by about that much, and those from the blank were mostly more negative than the measured ones. This layer's mean shift is negative from the blank and positive from the stack with no layer, so the calculation doesn't show which way it moves a threshold.", "threshold_shift_of_all_cells_V": {"mean": -0.134, "standard_error": 0.06, "cells": 128, "mean_from_the_stack_with_no_layer": 0.131}, "r2SCAN": {"vacuum_step_hafnia_less_silica_eV": -2.294, "slab_gap_eV": 3.496, "highest_filled_state_shares": {"Si": 0.02, "O": 0.95, "Hf": 0.0, "Sc": 0.03, "Ti": 0.0}, "lowest_empty_state_shares": {"Si": 0.0, "O": 0.2, "Hf": 0.05, "Sc": 0.04, "Ti": 0.7}, "threshold_shift_V": 0.767, "largest_force_left_eV_per_angstrom": 0.105, "dopants": {"Sc": {"effective_coordination_number": 4.93, "oxygen_bond_angstrom": 2.07, "share_of_its_oxygens_on_Si": 0.28, "share_of_its_oxygens_on_Hf": 0.64}, "Ti": {"effective_coordination_number": 4.27, "oxygen_bond_angstrom": 1.868, "share_of_its_oxygens_on_Si": 0.2, "share_of_its_oxygens_on_Hf": 0.6}}, "Si_O_Si_bridges": 42, "oxygens_on_one_Si": 12, "O_O_bonds": 0}, "structure_from_the_learned_potentials": {"cell_angstrom": [10.5, 10.5, 29.0], "elements": "Si Si O O Si O Si O Si Si O O O O O O Si O O Si O O Si O O O O O Si O O O O Si O O Si Si O O Si O Si Si O O Si Si O O O O O O Si O O O O O O O Si O O Si O Si Si O O Si O O O Hf Hf O Hf Hf O Hf Hf O O O O O O Hf O O O O O O O O O Hf Hf O O O Hf Hf O O O Hf O O O O Hf O Hf O O Hf Hf O Hf Hf Hf Hf O O O O O Hf O Hf O O O O O Hf O O O Hf O O O Sc O O Sc Ti O O O Sc Sc O O O O Ti Sc O Sc", "tags": "101011110001111000100001101100000001100111100011101010011100011000010001112212221112122122111221222121121112122221211122121121211122221121211122111111111111111111111", "positions_angstrom": [[10.224, 7.923, 12.411], [3.743, 7.962, 6.288], [7.537, 0.052, 12.943], [6.683, 7.696, 8.183], [0.562, 5.064, 13.205], [1.286, 7.754, 9.66], [6.272, 0.606, 12.146], [2.722, 5.612, 9.341], [7.82, 4.75, 7.341], [2.595, 2.684, 7.617], [5.491, 1.182, 6.454], [3.804, 2.68, 12.806], [4.358, 6.019, 12.505], [3.314, 6.798, 18.106], [6.002, 10.256, 10.769], [7.615, 5.301, 8.859], [2.109, 6.927, 8.597], [10.08, 1.79, 8.453], [6.104, 6.765, 10.601], [6.416, 6.373, 9.067], [4.412, 10.348, 8.416], [3.906, 3.559, 7.936], [4.159, 0.345, 6.88], [8.318, 0.711, 17.917], [5.028, 0.38, 13.186], [9.396, 4.462, 7.177], [3.643, 7.03, 14.839], [4.114, 1.456, 10.477], [6.806, 7.455, 6.571], [1.114, 6.364, 7.465], [6.284, 1.548, 8.951], [2.072, 2.208, 9.053], [2.573, 7.153, 5.436], [4.028, 4.717, 9.057], [5.128, 5.672, 8.404], [0.019, 6.304, 12.313], [10.491, 8.718, 9.514], [6.64, 1.864, 7.385], [7.368, 5.939, 6.315], [2.019, 5.372, 13.809], [10.452, 2.247, 12.387], [9.016, 8.126, 13.485], [4.201, 1.573, 13.948], [9.496, 8.738, 6.643], [3.752, 9.564, 5.988], [1.523, 3.654, 6.944], [4.624, 2.707, 11.379], [0.739, 1.305, 9.469], [4.508, 4.04, 10.484], [0.493, 5.216, 5.248], [8.894, 2.589, 12.523], [6.892, 3.44, 7.108], [2.673, 4.357, 19.05], [9.544, 8.254, 8.204], [1.056, 6.641, 5.873], [9.727, 8.491, 10.926], [0.7, 10.177, 9.298], [0.356, 1.592, 10.97], [3.296, 7.754, 7.852], [2.926, 1.389, 6.727], [8.011, 1.134, 6.988], [0.456, 1.217, 13.518], [3.587, 5.729, 13.898], [10.473, 7.84, 5.69], [5.292, 7.533, 5.955], [9.605, 1.288, 6.959], [10.063, 10.273, 6.578], [5.185, 0.578, 9.628], [0.107, 3.94, 6.24], [7.954, 8.522, 6.101], [10.096, 2.412, 5.851], [5.92, 6.475, 12.204], [2.992, 0.848, 17.828], [8.419, 9.338, 19.59], [1.841, 4.073, 21.935], [8.56, 0.572, 23.317], [7.008, 2.214, 18.452], [4.559, 7.578, 21.742], [3.314, 0.574, 23.327], [5.974, 2.324, 22.216], [3.244, 9.079, 16.697], [1.668, 9.477, 17.938], [1.804, 2.423, 18.497], [9.811, 4.077, 21.731], [0.463, 2.518, 19.986], [9.81, 0.575, 21.735], [4.61, 2.328, 23.693], [5.574, 9.366, 20.186], [4.559, 0.578, 21.739], [0.727, 5.824, 22.217], [1.218, 3.785, 17.103], [6.215, 7.783, 13.12], [8.435, 2.321, 19.903], [9.808, 7.576, 21.732], [1.84, 7.576, 21.937], [5.681, 0.511, 17.992], [9.858, 2.327, 23.691], [7.418, 9.325, 23.741], [7.417, 5.82, 23.746], [7.407, 9.0, 14.126], [5.974, 9.324, 22.219], [6.913, 5.281, 12.602], [3.065, 0.689, 14.697], [2.167, 2.325, 23.752], [9.589, 7.646, 19.482], [9.542, 0.517, 19.688], [3.126, 9.29, 19.466], [2.168, 9.325, 23.751], [0.434, 9.39, 20.026], [3.312, 7.575, 23.329], [7.089, 0.574, 21.925], [4.56, 4.082, 21.741], [1.839, 0.575, 21.939], [0.662, 9.904, 16.054], [0.727, 2.324, 22.22], [5.789, 2.262, 20.079], [4.566, 7.516, 16.458], [5.44, 5.758, 19.927], [9.859, 9.321, 23.691], [8.563, 7.571, 23.318], [9.338, 4.263, 19.653], [7.416, 2.322, 23.74], [4.343, 0.46, 19.595], [4.442, 7.704, 19.655], [0.726, 9.324, 22.22], [1.452, 5.714, 18.207], [7.09, 4.074, 21.926], [4.377, 4.553, 14.725], [9.587, 2.102, 15.929], [5.307, 3.393, 17.784], [7.086, 7.572, 21.933], [3.312, 4.074, 23.328], [9.858, 5.822, 23.688], [8.562, 4.072, 23.316], [9.967, 5.239, 17.882], [0.385, 0.702, 18.124], [4.609, 5.825, 23.703], [8.347, 9.755, 15.865], [2.166, 5.825, 23.748], [4.482, 3.899, 19.63], [8.318, 7.529, 17.836], [0.538, 5.798, 20.046], [4.611, 9.327, 23.697], [5.972, 5.822, 22.224], [5.794, 7.828, 18.205], [3.287, 2.184, 19.925], [0.692, 7.687, 18.079], [9.689, 4.027, 16.263], [5.82, 9.071, 15.852], [7.876, 4.012, 18.095], [8.04, 4.017, 13.461], [9.645, 0.449, 16.456], [7.323, 3.807, 15.355], [5.049, 2.043, 15.278], [5.798, 5.783, 16.603], [1.369, 10.175, 14.158], [7.049, 6.074, 18.285], [6.162, 2.24, 11.83], [9.905, 4.767, 14.376], [1.024, 8.708, 12.932], [8.334, 5.959, 19.963], [5.618, 4.019, 15.914], [7.26, 9.288, 17.681], [0.726, 3.699, 12.372], [4.379, 0.235, 16.341]]}, "structure_after_r2SCAN": {"cell_angstrom": [10.5, 10.5, 29.0], "elements": "Si Si O O Si O Si O Si Si O O O O O O Si O O Si O O Si O O O O O Si O O O O Si O O Si Si O O Si O Si Si O O Si Si O O O O O O Si O O O O O O O Si O O Si O Si Si O O Si O O O Hf Hf O Hf Hf O Hf Hf O O O O O O Hf O O O O O O O O O Hf Hf O O O Hf Hf O O O Hf O O O O Hf O Hf O O Hf Hf O Hf Hf Hf Hf O O O O O Hf O Hf O O O O O Hf O O O Hf O O O Sc O O Sc Ti O O O Sc Sc O O O O Ti Sc O Sc", "tags": "101011110001111000100001101100000001100111100011101010011100011000010001112212221112122122111221222121121112122221211122121121211122221121211122111111111111111111111", "positions_angstrom": [[10.243, 8.004, 12.366], [3.743, 7.962, 6.288], [7.674, 0.114, 12.805], [6.683, 7.696, 8.183], [0.587, 5.177, 13.119], [1.286, 7.767, 9.655], [6.373, 0.679, 12.077], [2.719, 5.608, 9.343], [7.82, 4.75, 7.341], [2.595, 2.684, 7.617], [5.491, 1.182, 6.454], [3.918, 2.808, 12.747], [4.319, 6.211, 12.436], [3.405, 7.065, 17.997], [5.999, 10.272, 10.766], [7.615, 5.301, 8.859], [2.109, 6.927, 8.597], [10.08, 1.79, 8.453], [6.144, 6.819, 10.591], [6.416, 6.373, 9.067], [4.412, 10.348, 8.416], [3.906, 3.559, 7.936], [4.159, 0.345, 6.88], [8.408, 1.021, 17.751], [5.197, 0.528, 13.209], [9.396, 4.462, 7.177], [3.625, 7.244, 14.766], [4.136, 1.493, 10.472], [6.806, 7.455, 6.571], [1.114, 6.364, 7.465], [6.284, 1.548, 8.951], [2.072, 2.208, 9.053], [2.573, 7.153, 5.436], [4.028, 4.717, 9.057], [5.128, 5.672, 8.404], [0.044, 6.393, 12.202], [10.498, 8.739, 9.494], [6.64, 1.864, 7.385], [7.368, 5.939, 6.315], [2.01, 5.545, 13.758], [10.482, 2.327, 12.37], [9.056, 8.175, 13.475], [4.323, 1.737, 13.893], [9.496, 8.738, 6.643], [3.752, 9.564, 5.988], [1.523, 3.654, 6.944], [4.709, 2.754, 11.317], [0.741, 1.318, 9.468], [4.57, 4.095, 10.464], [0.493, 5.216, 5.248], [8.931, 2.698, 12.499], [6.892, 3.44, 7.108], [2.73, 4.639, 18.902], [9.544, 8.254, 8.204], [1.056, 6.641, 5.873], [9.716, 8.566, 10.902], [0.718, 10.194, 9.298], [0.372, 1.636, 10.97], [3.296, 7.754, 7.852], [2.926, 1.389, 6.727], [8.011, 1.134, 6.988], [0.465, 1.293, 13.515], [3.567, 5.93, 13.837], [10.473, 7.84, 5.69], [5.292, 7.533, 5.955], [9.605, 1.288, 6.959], [10.063, 10.273, 6.578], [5.183, 0.582, 9.62], [0.107, 3.94, 6.24], [7.954, 8.522, 6.101], [10.096, 2.412, 5.851], [5.907, 6.583, 12.183], [3.077, 1.127, 17.706], [8.506, 9.64, 19.419], [1.887, 4.388, 21.792], [8.607, 0.887, 23.174], [7.081, 2.501, 18.309], [4.605, 7.893, 21.598], [3.36, 0.889, 23.183], [6.021, 2.639, 22.073], [3.328, 9.328, 16.599], [1.742, 9.767, 17.814], [1.872, 2.711, 18.356], [9.858, 4.392, 21.587], [0.513, 2.818, 19.833], [9.856, 0.89, 21.591], [4.656, 2.643, 23.55], [5.649, 9.674, 20.047], [4.606, 0.893, 21.595], [0.774, 6.139, 22.073], [1.254, 4.053, 16.979], [6.248, 7.889, 13.093], [8.484, 2.609, 19.768], [9.855, 7.891, 21.588], [1.886, 7.891, 21.793], [5.774, 0.789, 17.872], [9.904, 2.642, 23.547], [7.464, 9.64, 23.597], [7.463, 6.135, 23.602], [7.464, 9.126, 14.048], [6.021, 9.639, 22.075], [6.816, 5.34, 12.634], [3.159, 0.867, 14.605], [2.213, 2.64, 23.609], [9.663, 7.934, 19.328], [9.619, 0.827, 19.526], [3.207, 9.583, 19.337], [2.214, 9.64, 23.608], [0.508, 9.708, 19.883], [3.358, 7.89, 23.185], [7.136, 0.889, 21.782], [4.606, 4.397, 21.598], [1.886, 0.89, 21.795], [0.746, 10.133, 15.948], [0.773, 2.639, 22.077], [5.851, 2.578, 19.937], [4.638, 7.762, 16.327], [5.517, 6.052, 19.799], [9.905, 9.636, 23.548], [8.61, 7.886, 23.174], [9.395, 4.559, 19.522], [7.462, 2.637, 23.596], [4.411, 0.759, 19.458], [4.522, 8.006, 19.514], [0.772, 9.639, 22.076], [1.518, 5.997, 18.064], [7.136, 4.39, 21.783], [4.355, 4.764, 14.673], [9.665, 2.385, 15.773], [5.369, 3.687, 17.664], [7.132, 7.887, 21.79], [3.358, 4.389, 23.184], [9.905, 6.137, 23.544], [8.609, 4.387, 23.172], [10.031, 5.549, 17.766], [0.469, 1.006, 17.97], [4.656, 6.14, 23.559], [8.423, 10.024, 15.727], [2.213, 6.14, 23.604], [4.538, 4.202, 19.492], [8.396, 7.814, 17.688], [0.616, 6.103, 19.912], [4.658, 9.642, 23.554], [6.019, 6.137, 22.081], [5.877, 8.116, 18.074], [3.343, 2.485, 19.795], [0.78, 7.973, 17.959], [9.724, 4.295, 16.174], [5.908, 9.295, 15.737], [7.949, 4.31, 17.966], [8.071, 4.143, 13.404], [9.734, 0.724, 16.273], [7.374, 3.996, 15.304], [5.132, 2.26, 15.219], [5.892, 6.055, 16.457], [1.491, 10.279, 14.057], [7.115, 6.366, 18.156], [6.257, 2.298, 11.717], [9.907, 4.943, 14.275], [1.039, 8.803, 12.877], [8.407, 6.264, 19.825], [5.664, 4.281, 15.814], [7.346, 9.58, 17.539], [0.782, 3.768, 12.367], [4.472, 0.464, 16.247]]}, "run_times": ["melt and quench of 2 cells with the learned potential PET-MAD, 64 runs (165 atoms): 2,443 to 5,454 s each on 4 vCPUs (AMD EPYC, Intel Xeon).", "r²SCAN relaxation, 128 runs (165 atoms): 82 to 1,142 s each on 16 vCPUs (AMD EPYC, Intel Xeon).", "HSE06 single point, 4 runs (165 atoms): 401 to 666 s each on 16 vCPUs (AMD EPYC)."]}